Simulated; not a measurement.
{"formula": "MoTeS", "space_group": "R3m", "property": "one free layer's structure and bands, and the energy to peel it off the crystal", "method": {"name": "r²SCAN+rVV10", "program": "dft", "known_error": "In our tests its exfoliation energies lay within the wide scatter of measurements for three crystals and 35% under the one measurement for a fourth, the gaps of 11 monolayers were on average a fifth narrower than tunnelling spectra give on a substrate (which itself narrows them), and the ionisation energies of three dichalcogenides were within 0.15 eV of the usual values on a substrate, so that with the narrow gaps their affinities came out 0.4 to 0.6 eV too large, while wide-gap BN's ionisation energy was 1.5 eV too small."}, "notes": ["A layer's two faces differ, and the crystal's layers all point one way, so the free layer's energy includes that of the field across it, which the crystal lacks.", "The layer is polar, so its ionisation energies and affinities are for its lower face and then its upper one, by the heights in its structure.", "The layer's values leave out spin–orbit coupling, which can narrow a gap by several tenths of an eV, and move its edges, where they have Te states.", "The shortest contact between the crystal's layers is Te–S.", "The layer was relaxed with about 14 Å of vacuum between its images, keeping its symmetry, and wasn't tested for distortions or unstable vibrations. Its cell is converged to about 0.3% by its stress, with any steps made between relaxations in fixed cells.", "The space group and the ground state are the bulk crystal's, as are the sizes of the errors in the later notes, though their warnings about the method hold for the layer too.", "The remaining notes are on the crystal's structure and ground state.", "Without spin–orbit coupling, a narrow gap in r²SCAN+rVV10 of a compound of Sb, Te, Hg or Tl can be too wide as well as too narrow."], "caution": "Some of these results are doubtful; see the notes after them.", "structure": {"free_layer": {"layer_group_in_its_standard_setting": "p3m1", "cell": {"a": 3.355, "b": 3.355, "gamma": 120.0}, "columns": ["element", "x", "y", "height_Å"], "atoms": [["Mo", 0.0, 0.0, -0.209], ["Te", 0.3333, 0.6667, 1.677], ["S", 0.3333, 0.6667, -1.677]], "relaxed_in": "r²SCAN+rVV10"}, "bulk_crystal": {"cell": {"a": 3.355, "c": 19.643}, "sites": [["Mo", "3a", 0, 0, 0], ["Te", "3a", 0, 0, 0.4298], ["S", "3a", 0, 0, 0.2588]], "relaxed_in": "r²SCAN+rVV10", "starting_structure": "a calculated one from the Open Quantum Materials Database"}}, "values": {"exfoliation_energy_meV_per_Å2": 29.0, "exfoliation_energy_meV_per_atom": 94, "layer_band_gap_eV": 1.09, "layer_gap_is_direct": false, "layer_least_direct_gap_eV": 1.5, "layer_valence_top_at": "Γ", "layer_conduction_bottom_at": "K", "layer_ionisation_energy_eV": [6.08, 4.56], "layer_electron_affinity_eV": [4.98, 3.47], "layer_step_in_vacuum_level_eV": 1.52, "layer_magnetic_order": "none", "layer_thickness_between_outermost_nuclei_Å": 3.35, "layer_strain_when_freed_percent": 0.0, "layer_spacing_in_the_crystal_Å": 6.55, "shortest_contact_between_layers_Å": 3.73}, "ground_state": {"method": "r²SCAN+rVV10", "program": "dft", "energy_above_hull_meV_per_atom": 56, "magnetic_order": "none"}, "notes_on_the_results": {"notes": ["Where the edges lie is less sure than the gap, since other valleys may come close.", "The layer's gap in HSE06 isn't given, since that is set up only for a layer with a gap of its own whose two faces' vacuum levels differ by under 0.5 eV.", "In the DFT code's r²SCAN+rVV10, with no dipole correction, the layer's gap is 1.09 eV with spin–orbit coupling and 1.11 eV without. Without the dipole correction, the field of the layer's images can move both these results, so neither can be set against the 1.09 eV that it has with that correction.", "The gap with spin–orbit coupling isn't given as a value, since its run lacks a dipole correction."]}, "run_times": {"this_property": ["r²SCAN+rVV10 single point, 7 runs (3 atoms): from 6 s (81 k-points, cell with vacuum) to 12 s (486 k-points) on 4 vCPUs (AMD EPYC), summing to 65 s.", "r²SCAN+rVV10 relaxation in a fixed cell, 2 runs (3 atoms, 81 k-points, cell with vacuum): 8 s (4 steps) and 8 s (5 steps) on 4 vCPUs (AMD EPYC).", "r²SCAN+rVV10 single point with band energies, 4 runs (3 atoms, 49 k-points, cell with vacuum): from 6 s (bands at 9 k-points) to 15 s (bands at 39 k-points) on 4 vCPUs (AMD EPYC), summing to 37 s.", "r²SCAN+rVV10+SOC single point with band energies (3 atoms, 36 k-points, bands at 12 k-points, cell with vacuum): 12 s on 4 vCPUs (AMD EPYC).", "Together these used 8.7 vCPU-minutes."]}}